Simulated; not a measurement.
{"series": "Capture at the (+2/+1) level of Sn_C in diamond, alone and with a neighbouring defect", "what_changes": "the neighbour", "about": "These values are gathered from the members' own records, and the series may have further members that aren't given here. A pair of members is compared in the methods that have both. The methods disagree on it if two put it in opposite orders, each by more than any stated margin, and it's otherwise too close to tell if one is within that margin. Signs are counted likewise. A percentage is null where the mean size is within the margin. Agreement between methods doesn't show that they're right.", "quantities": [{"quantity": "the level above the valence band, in eV", "methods_and_checks": ["DFT, in supercells of 120 to 224 sites, with the screened hybrid HSE06, r²SCAN with 1/ε∞ of exact exchange (DD-r²SCAN), the middle-range hybrid HISS and plain r²SCAN. Each has its own band edges and its own curves, along the line between the two charges' minima. A small v is a vacancy. HSE06's levels passed their lab check, missing 55 measured ones, mostly in Si, Ge and GaN, by 0.13 eV on average (10% of the gap), while HISS's and r²SCAN's failed it. HSE06's differences within a host missed by 0.14 eV, nearly their own mean size, its only three in oxides were about 0.4 eV too shallow, and no gate oxide or silicon nitride was checked."], "members": [{"member": "O_C–Sn_C", "note": "Its own record has further notes. It's outside the gap in r²SCAN.", "HSE06": 0.05, "DD-r²SCAN": 0.05, "HISS": 0.23, "r²SCAN": -0.42}, {"member": "Mg_C–Sn_C", "note": "Its own record has further notes. In Mg_C–Sn_C(+2), Mg has left its site. In Mg_C–Sn_C(+1), Mg has left its site. It's outside the gap in r²SCAN.", "HSE06": 0.06, "DD-r²SCAN": 0.19, "HISS": 0.24, "r²SCAN": -0.25}, {"member": "Si_C–Sn_C", "note": "Its own record has further notes.", "HSE06": 1.19, "DD-r²SCAN": 1.35, "HISS": 1.45, "r²SCAN": 0.8}, {"member": "S_C–Sn_C", "note": "Its own record has further notes.", "HSE06": 2.11, "DD-r²SCAN": 2.22, "HISS": 2.55, "r²SCAN": 1.56}, {"member": "Ge_C–Sn_C", "note": "Its own record has further notes. It's outside the gap in r²SCAN.", "HSE06": 0.41, "DD-r²SCAN": 0.49, "HISS": 0.61, "r²SCAN": -0.01}, {"member": "Sn_C–Sn_C", "note": "Its own record has further notes.", "HSE06": 1.08, "DD-r²SCAN": 1.2, "HISS": 1.34, "r²SCAN": 0.68}], "agreement": {"margin": 0.03, "all methods": {"on_each_member's_sign": {"agree": 3, "disagree": 2, "too_close_to_tell": 1}, "on_each_pair's_order": {"agree": 14, "disagree": 0, "too_close_to_tell": 1}}, "DD-r²SCAN against HSE06": {"on_each_member's_sign": {"agree": 6, "disagree": 0}, "on_each_pair's_order": {"agree": 14, "disagree": 0, "too_close_to_tell": 1}, "mean_difference": 0.1, "mean_absolute_difference_as_percent_of_the_mean_size": 12.2, "mean_absolute_difference_in_changes_between_members_as_percent_of_their_mean_size": 6.7}, "HISS against HSE06": {"on_each_member's_sign": {"agree": 6, "disagree": 0}, "on_each_pair's_order": {"agree": 14, "disagree": 0, "too_close_to_tell": 1}, "mean_difference": 0.253, "mean_absolute_difference_as_percent_of_the_mean_size": 31.0, "mean_absolute_difference_in_changes_between_members_as_percent_of_their_mean_size": 11.1}, "r²SCAN against HSE06": {"on_each_member's_sign": {"agree": 3, "disagree": 2, "too_close_to_tell": 1}, "on_each_pair's_order": {"agree": 14, "disagree": 0, "too_close_to_tell": 1}, "mean_difference": -0.423, "mean_absolute_difference_as_percent_of_the_mean_size": 51.8, "mean_absolute_difference_in_changes_between_members_as_percent_of_their_mean_size": 10.2}}}, {"quantity": "the mean of the two charges' relaxation energies, in eV", "methods_and_checks": ["DFT, in supercells of 120 to 224 sites, with the screened hybrid HSE06, r²SCAN with 1/ε∞ of exact exchange (DD-r²SCAN), the middle-range hybrid HISS and plain r²SCAN. Each has its own band edges and its own curves, along the line between the two charges' minima. A small v is a vacancy. These missed their lab check: 20 in HSE06, mostly in GaN, were too large by 0.17 eV on average (53% of their mean), as an offset and not a factor, though changes within a host were good to 28%."], "members": [{"member": "O_C–Sn_C", "note": "Its own record has further notes.", "HSE06": 0.83, "DD-r²SCAN": 0.85, "HISS": 1.09, "r²SCAN": 0.63}, {"member": "Mg_C–Sn_C", "note": "Its own record has further notes. In Mg_C–Sn_C(+2), Mg has left its site. In Mg_C–Sn_C(+1), Mg has left its site. r²SCAN's rests on an extended curve.", "HSE06": 0.09, "DD-r²SCAN": 0.09, "HISS": 0.11, "r²SCAN": 0.05}, {"member": "Si_C–Sn_C", "note": "Its own record has further notes.", "HSE06": 1.02, "DD-r²SCAN": 1.08, "HISS": 1.16, "r²SCAN": 0.97}, {"member": "S_C–Sn_C", "note": "Its own record has further notes.", "HSE06": 0.64, "DD-r²SCAN": 0.66, "HISS": 0.68, "r²SCAN": 0.63}, {"member": "Ge_C–Sn_C", "note": "Its own record has further notes.", "HSE06": 0.42, "DD-r²SCAN": 0.43, "HISS": 0.49, "r²SCAN": 0.35}, {"member": "Sn_C–Sn_C", "note": "Its own record has further notes.", "HSE06": 0.32, "DD-r²SCAN": 0.33, "HISS": 0.36, "r²SCAN": 0.29}], "agreement": {"margin": 0.03, "all methods": {"on_each_member's_sign": {"agree": 6, "disagree": 0}, "on_each_pair's_order": {"agree": 14, "disagree": 0, "too_close_to_tell": 1}}, "DD-r²SCAN against HSE06": {"on_each_member's_sign": {"agree": 6, "disagree": 0}, "on_each_pair's_order": {"agree": 15, "disagree": 0}, "mean_difference": 0.02, "mean_absolute_difference_as_percent_of_the_mean_size": 3.6, "mean_absolute_difference_in_changes_between_members_as_percent_of_their_mean_size": 5.3}, "HISS against HSE06": {"on_each_member's_sign": {"agree": 6, "disagree": 0}, "on_each_pair's_order": {"agree": 15, "disagree": 0}, "mean_difference": 0.095, "mean_absolute_difference_as_percent_of_the_mean_size": 17.2, "mean_absolute_difference_in_changes_between_members_as_percent_of_their_mean_size": 23.9}, "r²SCAN against HSE06": {"on_each_member's_sign": {"agree": 6, "disagree": 0}, "on_each_pair's_order": {"agree": 14, "disagree": 0, "too_close_to_tell": 1}, "mean_difference": -0.0667, "mean_absolute_difference_as_percent_of_the_mean_size": 12.0, "mean_absolute_difference_in_changes_between_members_as_percent_of_their_mean_size": 16.9}}}, {"quantity": "the classical barrier to capturing a hole, in eV, where the level is in the gap and the curves give one under 2.5", "methods_and_checks": ["DFT, in supercells of 120 to 224 sites, with the screened hybrid HSE06, r²SCAN with 1/ε∞ of exact exchange (DD-r²SCAN), the middle-range hybrid HISS and plain r²SCAN. Each has its own band edges and its own curves, along the line between the two charges' minima. A small v is a vacancy. These missed their lab check: half of 16 in HSE06 were 0.12 to 2.3 eV where the measured activation energy is under 0.09, so a high one doesn't show that the real capture is slow."], "members": [{"member": "O_C–Sn_C", "note": "Its own record has further notes."}, {"member": "Mg_C–Sn_C", "note": "Its own record has further notes. In Mg_C–Sn_C(+2), Mg has left its site. In Mg_C–Sn_C(+1), Mg has left its site.", "HSE06": 0.0, "DD-r²SCAN": 0.04, "HISS": 0.06}, {"member": "Si_C–Sn_C", "note": "Its own record has further notes.", "HSE06": 0.01, "DD-r²SCAN": 0.02, "HISS": 0.03, "r²SCAN": 0.02}, {"member": "S_C–Sn_C", "note": "Its own record has further notes. HSE06's is not found, as the level stops moving."}, {"member": "Ge_C–Sn_C", "note": "Its own record has further notes.", "HSE06": 0.0, "DD-r²SCAN": 0.01, "HISS": 0.03}, {"member": "Sn_C–Sn_C", "note": "Its own record has further notes."}]}]}